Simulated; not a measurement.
{"formula": "Cr2RhIr", "space_group": "Pmm2", "property": "altermagnetism and spin splitting", "method": {"name": "r²SCAN", "program": "dft", "known_error": "Its classing of a given order agreed with a second analysis for all 137 antiferromagnets in our tests, so it is as sure as the calculated order and structure."}, "notes": ["The values leave out spin–orbit coupling.", "The remaining notes are on the crystal's structure and ground state.", "A non-collinear magnetic order, of which none was calculated, may be lower.", "r²SCAN can give a metal moments that are too large, or that the real one lacks, and can choose the wrong order.", "r²SCAN's large moments on Cr made several metals' volumes over 5% too large in our tests."], "caution": "The crystal's structure or ground state is in some doubt; see the notes after the results.", "structure": {"cell": {"a": 2.732, "b": 4.289, "c": 4.594}, "sites": [["Cr", "1a", 0, 0, 0], ["Cr", "1b", 0, 0.5, 0.3528], ["Rh", "1c", 0.5, 0, 0.4903], ["Ir", "1d", 0.5, 0.5, 0.8592]], "relaxed_in": "r²SCAN", "starting_structure": "a calculated one from the Alexandria database"}, "values": {"is_altermagnet": false, "largest_spin_moment_within_a_sphere_μB": 2.58}, "ground_state": {"method": "r²SCAN", "program": "dft", "energy_above_hull_meV_per_atom": 0, "magnetic_order": "antiferromagnetic"}, "notes_on_the_results": {"notes": ["In the calculated order, spins are opposed in half of the Cr1–Cr2 pairs at 2.69 Å and in all of the Cr1–Cr1 pairs at 2.73 Å. An element's sites are numbered as they come in the structure. The real crystal's pattern can be another.", "It isn't an altermagnet, since a translation takes one spin's atoms to the other's, which makes the two spins' bands the same at every k-point. None of the orders that were searched is one.", "The remaining notes are on the crystal's structure and ground state.", "In its magnetic order, a distortion strains the crystal by up to 0.3% and shifts atoms by up to 0.02 Å, which is averaged out in the structure that is given."]}}